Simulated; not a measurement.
{"formula": "Y8SiAs3Te4", "space_group": "R-3m", "property": "orbital make-up of the electronic states", "method": {"name": "r²SCAN+rVV10, with Löwdin's projections of the states", "program": "our DFT code", "known_error": "In our tests on 61 crystals, our DFT code and VASP agreed within 0.05 eV on a centre and 1 point on a share nine times in ten, but another choice of orbitals often changes a share by 10 to 60% of itself, and typically moves a centre by 0.1 eV, or by 0.3 for an early metal's d and 0.7 for a metal's p."}, "notes": ["Our DFT code projects the states on free atoms' orbitals, made orthogonal by Löwdin's method, and our own script averages over energy, so counts and shares are approximate.", "A shell's centre is the mean energy of the middle 80% of its filled states, over all its element's atoms, and its marks are the means around their 10% and 90% points. Its count includes its share of the bonds, so a formally empty shell has one too.", "Energies are from the Fermi level, and states are counted down to −17 eV. A shell may have gaps between its marks, so its centre is a mean and needn't be a level. Weight in a distant band can pull a mark far out, and the centre too.", "Densities of states are of both spins, and are converged to about 5%, except beside narrow peaks and in dips. Those at the Fermi level are averaged over about 0.1 eV, so beside a steep edge they take in its tail.", "The rest of the states lies in shells that aren't named, such as most elements' outer s, or in no orbital, as between the atoms. Most metals' empty p shells aren't projected on, so their neighbours' counts and shares take in part of that weight.", "The d shell of Y is wide enough to take in part of the neighbours' states, so its weight in the filled states and at the Fermi level can be too high.", "These states are calculated without spin–orbit coupling, which would split Te 5p."], "structure": {"cell": {"a": 8.391, "c": 21.067}, "sites": [["Y", "6c", 0, 0, 0.2602], ["Y", "18h", 0.1646, 0.8354, 0.0731], ["Si", "3a", 0, 0, 0], ["As", "9e", 0.5, 0, 0], ["Te", "3b", 0, 0, 0.5], ["Te", "9d", 0.5, 0, 0.5]], "relaxed_in": "r²SCAN+rVV10", "starting_structure": "a calculated one from the Alexandria database"}, "values": {"filled_shells": {"Y 4d": {"electrons_per_atom": 2.1, "centre_eV": null, "lower_mark_eV": null, "upper_mark_eV": -0.6}, "Si 3p": {"electrons_per_atom": 3.3, "centre_eV": -2.01, "lower_mark_eV": -3.6, "upper_mark_eV": -1.5}, "As 4s": {"electrons_per_atom": 1.5, "centre_eV": -11.34, "lower_mark_eV": -11.5, "upper_mark_eV": -11.0}, "As 4p": {"electrons_per_atom": 4.0, "centre_eV": -3.25, "lower_mark_eV": -4.6, "upper_mark_eV": -2.4}, "Te 5s": {"electrons_per_atom": 1.6, "centre_eV": -12.44, "lower_mark_eV": -12.8, "upper_mark_eV": -11.9}, "Te 5p": {"electrons_per_atom": 4.6, "centre_eV": -4.07, "lower_mark_eV": -5.3, "upper_mark_eV": -2.7}}, "states_at_the_fermi_level_per_eV_per_atom": 0.34, "mean_states_per_eV_per_atom_in_ranges_from_the_fermi_level": {"−1.5 to 0 eV": 0.15, "−0.3 to 0 eV": 0.29, "0 to 0.3 eV": 0.38, "0 to 1.5 eV": 0.49}, "shares_at_the_fermi_level_percent": {"Y 4d": 84, "Te 5p": 6, "As 4p": 3, "Si 3p": 2, "the rest": 5}, "states_at_the_fermi_level_per_eV_per_atom_of_its_element": {"Y 4d": 0.58, "Si 3p": 0.094, "As 4s": 0.003, "As 4p": 0.063, "Te 5s": 0.003, "Te 5p": 0.079}}, "ground_state": {"method": "r²SCAN+rVV10", "program": "our DFT code", "energy_above_hull_meV_per_atom": 0, "magnetic_order": "none"}, "notes_on_the_results": {"notes": ["Part of Y 4d lies far down, among the s bands, which pull its lower mark down to −8.9 eV, and can pull its centre too, which comes out at −3.29 eV, so neither is given as a value.", "Within 1.5 eV of the Fermi level the density of states, per eV and atom and averaged over about 0.1 eV, is highest (0.75) at the upper end of that range. Within 1.5 eV of the Fermi level it is lowest (0.036) at −1.10 eV."]}, "run_times": {"this_property": ["Our DFT code, r²SCAN+rVV10 single point with density of states (16 atoms, 5×5×5 k-mesh, 10×10×10 k-mesh for the density of states): 45 s on 16 vCPUs (AMD EPYC)."]}}